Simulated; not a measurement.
{"formula": "LiHg2GaS4", "space_group": "I-42m", "property": "effective masses", "method": {"name": "r²SCAN without spin–orbit coupling or phonons, as the bare bands' conductivity masses, averaged over each edge's carriers at 300 K", "program": "The DFT code and BoltzTraP2 26.3.1", "known_error": "In our tests against HSE06 with spin–orbit coupling, r²SCAN's mean masses were 8% off for the electrons of 12 semiconductors and 13% off for the holes of nine, which were mostly too light."}, "notes": ["A carrier's mass is the harmonic mean over directions.", "The distance to the next band is the least at one k-point, among the states within 0.1 eV of the edge.", "Spin–orbit coupling on its heavy atoms can change the masses markedly.", "Spin–orbit coupling splits a degenerate valence top, and can make the holes' density-of-states mass lighter.", "The remaining notes are on the crystal's structure and ground state.", "The gap in r²SCAN is typically 20 to 30% too narrow, by our tests."], "values": {"electron_mass_mₑ": 0.19, "electron_masses_by_direction_mₑ": {"in the ab plane": 0.18, "along c": 0.21}, "electron_density_of_states_mass_mₑ": 0.18, "effective_density_of_conduction_states_at_300_K_per_cm3": 1.9e+18, "conduction_bottom_at": "Γ", "distance_to_the_next_conduction_band_eV": 2.68, "hole_mass_mₑ": 0.88, "hole_masses_by_direction_mₑ": {"in the ab plane": 0.85, "along c": 0.94}, "hole_density_of_states_mass_mₑ": 1.5, "effective_density_of_valence_states_at_300_K_per_cm3": 4.4e+19, "valence_top_at": "Γ", "distance_to_the_next_valence_band_eV": 0.0}, "structure": {"cell": {"a": 5.767, "c": 11.035}, "sites": [["Li", "2a", 0, 0, 0], ["Hg", "4d", 0, 0.5, 0.25], ["Ga", "2b", 0, 0, 0.5], ["S", "8i", 0.2373, 0.2373, 0.3895]], "relaxed_in": "r²SCAN", "starting_structure": "a calculated one, made by putting other elements into a structure from the Materials Project or the Crystallography Open Database and relaxing it with the learned potential PET-OMat"}, "ground_state": {"method": "r²SCAN", "program": "dft", "energy_above_hull_meV_per_atom": 21, "magnetic_order": "none"}, "notes_on_the_results": {"notes": ["Two bands meet at the valence top, to within 5 meV."]}, "run_times": {"this_property": ["r²SCAN single point with band energies, 2 runs (8 atoms, 75 k-points): 16 s (bands at 63 k-points) and 18 s (bands at 38 k-points) on 4 vCPUs (Intel Xeon).", "r²SCAN single point with band energies, 4 runs (8 atoms, 75 k-points): from 7 s to 14 s (both of those: bands at 320 k-points) on 16 vCPUs, summing to 48 s.", "BoltzTraP2, band interpolation and Boltzmann transport (8 atoms, 4 bands, 473 irreducible k-points): 13 s on 4 vCPUs (Intel Xeon).", "Together these used 16 vCPU-minutes."]}}